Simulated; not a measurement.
{"formula": "Ti5NbFe6", "space_group": "Immm", "property": "Bader charges", "method": {"name": "r²SCAN, with Bader's analysis of the density", "program": "our DFT code", "known_error": "In our tests on over 100 crystals, our DFT code's and VASP's mean charges of an element differed by 0.01 e in the median, and by about 0.3 e at most, in perchlorates, where our DFT code's match a calculation with all the electrons."}, "notes": ["Sites are numbered by element in the order of the structure's list, and are given only where an element's atoms differ by 0.05 e or more.", "A Bader charge is not an oxidation state: in a salt it's usually smaller, and in an alloy it also counts how the atoms share the space.", "Our own script averages the atoms' charges, and gives any maximum of the density on a bond between two like atoms of a non-metal or metalloid to those atoms.", "Electrons between the atoms, as in an electride, count as an atom's unless the density has a maximum there.", "The remaining notes are on the crystal's structure and ground state.", "r²SCAN puts the magnetic metals Cr, Fe and Co too low in energy beside many of their compounds, so one that has been made can seem unstable, most of all where that element is among its competing phases.", "r²SCAN can give a metal moments that are too large, or that the real one lacks, and can choose the wrong order."], "values": {"mean_charges_e": {"Ti": 1.22, "Nb": 0.7, "Fe": -1.13}, "charges_of_unlike_sites_e": {"Fe1": -1.09, "Fe2": -1.15}, "mean_basin_volumes_Å3": {"Ti": 10.2, "Nb": 14.7, "Fe": 16.5}}, "structure": {"cell": {"a": 4.268, "b": 6.025, "c": 12.807}, "sites": [["Ti", "2a", 0, 0, 0], ["Ti", "4i", 0, 0, 0.3313], ["Ti", "4j", 0.5, 0, 0.1665], ["Nb", "2d", 0.5, 0, 0.5], ["Fe", "4h", 0, 0.2501, 0.5], ["Fe", "8l", 0, 0.25, 0.1667]], "relaxed_in": "r²SCAN", "starting_structure": "a calculated one from the Alexandria database"}, "ground_state": {"method": "r²SCAN", "program": "our DFT code", "energy_above_hull_meV_per_atom": 39, "magnetic_order": "ferrimagnetic"}, "run_times": {"this_property": ["Our DFT code, r²SCAN single point with Bader charges (12 atoms, 540 k-points, spin-polarised): 63 s on 16 vCPUs (AMD EPYC)."]}}